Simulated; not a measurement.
{"formula": "ScMgZr2", "space_group": "P4/mmm", "property": "Bader charges", "method": {"name": "r²SCAN, with Bader's analysis of an all-electron density by linearised augmented plane waves (LAPW), on the structure that was relaxed by PAW", "program": "The DFT code, after a first analysis in the DFT code", "known_error": "LAPW is used since a first analysis by PAW showed a very flat density between the atoms. There a small change of the density can create, remove or multiply the electrons outside the atoms, and the DFT code warns that even a small error or strain can change an atom's charge by over 1 e. We give no figure for LAPW's own error, and these values are for one functional, one volume and one k-mesh, and for its default basis. A larger basis can still change or remove a faint maximum."}, "notes": ["A Bader charge is not an oxidation state: in a salt it's usually smaller, and in an alloy it also counts how the atoms share the space.", "Our own script averages the atoms' charges, and gives any maximum of the density on a bond between two like atoms of a non-metal or metalloid to those atoms.", "Electrons between the atoms, as in an electride, count as an atom's unless the density has a maximum there."], "structure": {"cell": {"a": 3.171, "c": 9.163}, "sites": [["Sc", "1a", 0, 0, 0], ["Mg", "1b", 0, 0, 0.5], ["Zr", "2h", 0.5, 0.5, 0.2494]], "relaxed_in": "r²SCAN", "starting_structure": "a calculated one from the Alexandria database"}, "values": {"mean_charges_e": {"Sc": 1.08, "Mg": 1.16, "Zr": -1.1}, "mean_basin_volumes_Å3": {"Sc": 14.3, "Mg": 9.5, "Zr": 34.0}, "electrons_outside_the_atoms_per_formula_unit": 0.04}, "ground_state": {"method": "r²SCAN", "program": "dft", "energy_above_hull_meV_per_atom": 92, "magnetic_order": "none"}, "notes_on_the_results": {"notes": ["The density has maxima away from the nuclei, whose 0.04 electrons per formula unit belong to no atom.", "Those maxima are faint: on the way to a nearby nucleus the density falls by at most 0.052%. The charges of a formula unit's atoms add up to the electrons outside the atoms, and so depend on them too.", "A run by PAW on the same build, with a cutoff of 700 eV, has 0.04 electrons per formula unit outside the atoms, and the same charges within 0.01 e."]}, "run_times": {"this_property": ["r²SCAN single point with Bader charges (4 atoms, 2,250 k-points): 22 s on 4 vCPUs (Intel Xeon).", "r²SCAN all-electron LAPW single point with Bader charges (4 atoms, 2,250 k-points): 71 s on 4 vCPUs (Intel Xeon).", "r²SCAN single point with Bader charges (4 atoms, 2,250 k-points, 700 eV cutoff): 50 s on 4 vCPUs (Intel Xeon).", "Together these used 9.5 vCPU-minutes."]}}